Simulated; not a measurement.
{"formula": "Bi4In2S9", "space_group": "P-3c1", "property": "point defect", "of": {"defect": "Sn on Bi's site", "site": ["Bi", "4d", "1/3", "2/3", 0.02]}, "method": {"name": "r²SCAN+rVV10 supercell at one k-point, searched from several starting structures in PBEsol, corrected for its size, and set against HSE06's band edges", "program": "VASP 6.6.1, with our DFT code for the band edges and the permittivity, and pydefect 0.10.1 for the correction"}, "notes": ["Only the nearest neighbours are listed, so longer bonds may be left out.", "The remaining notes are on the crystal's structure and ground state.", "The ground state's band edges weren't searched for again with spin–orbit coupling, so its gap with that may be too wide. The ground state's two gaps alone don't show whether spin–orbit coupling has inverted the bands.", "Without spin–orbit coupling, the gap in r²SCAN+rVV10 of a compound of Pb, Bi or Po can be far wider than the real one, as it is in PbTe and Bi₂Te₃.", "With spin–orbit coupling a gap in r²SCAN+rVV10 is usually too narrow, unless the bands are inverted, so it needn't be nearer the real one than the gap without."], "caution": "Some of these results are doubtful; see the notes after them.", "values": {"host_band_gap_eV": 1.26, "stable_charges": null, "transition_levels": [{"charges": "+1/0", "above_valence_band_eV": null, "below_conduction_band_eV": null}, {"charges": "0/-1", "above_valence_band_eV": null, "below_conduction_band_eV": null}], "formation_energy_with_fermi_level_at_valence_band_top_eV": {"+1": -0.21, "0": null, "-1": 1.12}, "formation_energy_with_fermi_level_in_mid_gap_eV": null, "growth_for_these_energies": {"favours_the_defect": "most", "chemical_potentials_from_elements_at_0_K_eV": {"Sn": -0.52, "Bi": -0.35}, "in_equilibrium_with": ["the phases into which the crystal would decompose, in its place", "solid Bi₂S₃ from the Materials Project", "solid Sn₂S₃ from the Materials Project"]}, "unpaired_electrons": {"+1": 0, "0": 1, "-1": 0}}, "structure": {"cell": {"a": 6.896, "c": 18.559}, "sites": [["Bi", "4d", "1/3", "2/3", 0.02], ["Bi", "4d", "1/3", "2/3", 0.3137], ["In", "4c", 0, 0, 0.1509], ["S", "6f", 0.2833, 0, 0.25], ["S", "12g", 0.0316, 0.348, 0.9142]], "relaxed_in": "r²SCAN+rVV10", "starting_structure": "a calculated one from the Alexandria database"}, "ground_state": {"method": "r²SCAN+rVV10", "program": "our DFT code", "energy_above_hull_meV_per_atom": 69, "magnetic_order": "none"}, "notes_on_the_results": {"notes": ["Charges from +1 to −1 were calculated, in a supercell of 90 atoms whose images lie 11.9 Å apart. There, at one mean-value k-point, away from Γ, VASP relaxed ten defect structures with PBEsol, and then, with r²SCAN+rVV10, the best at each charge that the defect held. A relaxation stops, often at its first step in the second functional, once it is predicted to gain under 4 meV more in the first or 8 meV in the second, and that gain is counted. One that runs out of steps may have up to 50 meV left. The size correction (after Kumagai and Oba) uses a static permittivity of 36 to 42 by axis. Of two sites it is on the one that is lowest at a charge of −1, by 0.15 eV in PBEsol. Its other charges were started only there, and on another site its levels may differ.", "Aligned by the mean electrostatic potential, HSE06's valence-band top lies 0.22 eV below r²SCAN+rVV10's, and its conduction-band bottom 0.08 eV above r²SCAN+rVV10's, whose gap is 0.96 eV with the supercell's settings. These values leave out spin–orbit coupling, which narrows the ground state's gap by 0.34 eV. Unless it is said below, a deep level stays put while those edges move, so its depth changes by that edge's shift.", "At a charge of −1, it has 6 S at 2.76 to 2.95 Å, where Bi had 6 S at 2.75 to 2.90 Å. At a charge of +1, it has 6 S at 2.56 to 2.72 Å, where Bi had 6 S at 2.75 to 2.90 Å. At a charge of 0 the defect has the localised electron. 29% of its orbital is on one Sn, with 42% in all on six S nearby. The Sn's 6 bonds to S, of 2.56 to 2.72 Å, lengthen by between 0.09 and 0.12 Å.", "These energies put the crystal 69 meV per atom above its competing phases of other formulas, so it is taken as level with them, which narrows the chemical potentials' range or fixes them.", "These further numbers aren't settled. The distortion that traps the electron costs 0.40 eV, so that its light would peak at 0.25 eV.", "At a charge of 0 the electron is loosely trapped. In our tests such ones came out up to 1.1 eV deeper than in HSE06, so that charge's energy and levels aren't settled. That charge may be the lowest in mid-gap, so the energy there isn't settled.", "These numbers aren't settled, and are only for information. The charges that came out stable are +1, 0 and −1. With the Fermi level at the valence-band top, the formation energy came out at 0.44 eV at a charge of 0. A localised carrier's energy is from an orbital of the distorted cell without it, and moves with its band edge from r²SCAN to HSE06. Counted from the valence-band top, the runs put the level (+1/0) at 0.65 eV and the level (0/−1) at 0.68 eV. In mid-gap the formation energy came out at 0.42 eV.", "With the Fermi level less than 0.21 eV above the valence-band top, or less than 0.13 eV below the conduction-band bottom, its energy is below zero, so it would form until it had pushed the Fermi level back. No growth is in equilibrium with so unstable a crystal. Its own atoms' chemical potentials are on average 0.07 eV higher than those that are used, and one element's may be many times that, which would shift the formation energies, but not the levels."], "on_the_method": {"known_error": "Twenty donors' levels were 0.15 eV from measured ones on average, but the seven deeper than 0.1 eV were 0.4 off and the worst 1.4; formation energies were 0.5 eV off for Schottky and Frenkel pairs, nearly all in halides, and a like calculation of neutral oxygen vacancies was 0.8 eV off."}}, "run_times": {"this_property": ["Our DFT code, r²SCAN single point (30 atoms, 36 k-points): 43 s on 4 vCPUs (Intel Xeon Platinum 8259CL).", "Our DFT code, r²SCAN single point (30 atoms, 72 k-points): 13 s on 16 vCPUs (AMD EPYC).", "Our DFT code, r²SCAN single point with band energies, 2 runs (30 atoms, 36 k-points): 11 s (bands at 4 k-points) and 26 s (bands at 48 k-points) on 16 vCPUs (AMD EPYC).", "Our DFT code, HSE06 single point (30 atoms, 36 k-points): 3.1 min on 32 vCPUs (AMD EPYC).", "Our DFT code, r²SCAN single point with band energies (30 atoms, 36 k-points, bands at 4 k-points): 18 s on 4 vCPUs (AMD EPYC 9R45).", "Our DFT code, r²SCAN DFPT Γ-point phonons, permittivity and Born charges with their ground state (30 atoms, 36 k-points, further k-points of its own for the field's response): 11 s on one H100 GPU.", "pydefect, finite-size charge corrections, 15 runs: 2 to 4 s each on 4 vCPUs, summing to 41 s.", "Its runs, timed or not, include those on the perfect crystal, and any on an element, but not those behind its hull of competing phases."]}}